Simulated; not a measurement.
{"material": "amorphous La₀.₈Al₀.₂O₁.₂₉N₀.₁₄ on 4H-SiC", "family": "amorphous insulators on GaN and silicon carbide", "design": {"channel": "4H-SiC", "host": "La", "guest": "Al", "share": 0.2, "nitrogen": 0.1}, "what": "band alignment of amorphous La₀.₈Al₀.₂O₁.₂₉N₀.₁₄ on 4H-SiC(0001)", "method": "The line-up is the mean of 10 stacks in r²SCAN, and the insulator's edges are the median of 6 vibrating cells in dielectric-dependent PBE0. All were quenched with the learned potential PET-MAD. The channel's edges are HSE06's, with spin–orbit coupling. The code is our DFT code, but for the channel's lattice and spin–orbit shift and the permittivity, which are VASP's. The interfaces are abrupt, with no interlayer. A stack has a gap if r²SCAN gives it over 0.3 eV at its one k-point. The others are averaged in, and the barriers are unsound if they are the majority. The optical permittivity is from r²SCAN in VASP.", "check_against_measurements": {"summary": "Barriers for holes were compared with 18 photoemission values from three groups, mostly of simple oxides on GaN. A change of insulator within one group's values was 0.63 eV off, against 1.03 eV for predicting no change, but among the metal oxides alone it was hardly better than predicting no change. Barriers for electrons failed the same check (1.6 eV off, no better than no change), and oxynitrides, the interface's own dipole and the other properties are unchecked.", "properties": {"barrier for holes": {"bar": "missed, with an error in a change of 0.63 eV, where 0.5 was allowed and predicting no change gives 1.03", "least_change_taken_as_resolved": "0.65 eV"}}, "failed": {"barrier for electrons": "an error in a change of 1.63 eV, against a bar of 0.50 and 1.60 for predicting no change"}}, "known_limit": "Against 12 measured cases on GaN and SiC, ten of this method's conduction edges were within about 0.8 eV, as often high as low. MgO's was about 3 eV too low, and that of an oxide of Al and Ti 1.5 eV too high. So a change in the barrier for electrons between insulators was no better than predicting none.", "caveats": ["By our own rule, a cell is partly crystallised if its cations' strongest Bragg peak is over half a perfect crystal's. Glassy ones have 0.15 to 0.4 of it, and some lie between.", "The hybrid's gaps of these glasses can miss those of real films by about 2 eV either way. Silica's is 9.9 eV against a measured 8.9 (Afanas'ev and Stesmans, 2000), and MgO's barriers on GaN are 2.3 eV for holes and 0.1 for electrons, against a measured 1.2 and 2.8 (Supardan and colleagues, 2019)."], "percent_of_stacks_with_a_gap": 100.0, "channel_gap_ev": 3.137, "values": {"electron_barrier_ev": 0.24, "hole_barrier_ev": 0.794, "insulator_gap_ev": 4.171, "density_g_cm3": 5.644, "optical_permittivity": 4.203}, "standard_errors_of_sampling": {"electron_barrier_ev": 0.153, "hole_barrier_ev": 0.161, "insulator_gap_ev": 0.171, "density_g_cm3": 0.04, "optical_permittivity": 0.048}, "partly_crystallised_but_counted_with_the_rest": {"stacks": "1 of 10", "cells_of_the_glass": "0 of 6"}, "definitions": "The barrier for holes is the channel's valence edge less the insulator's, and that for electrons is the insulator's conduction edge less the channel's. By our own rule, the glass's valence edge passes over one filled level for every 20 anions, which in oxides usually puts it 0.2 to 0.7 eV under the highest, and with nitrogen can put it further. Its conduction edge passes over up to as many empty levels that are spread over fewer than ten atoms.", "run_times": ["r²SCAN and HSE06 on the channel's crystal in our DFT code (8 atoms): 8 s on 16 vCPUs (Intel Xeon).", "melt, quench and vibrations of the glass with PET-MAD, 6 runs (97 atoms): 1,445 to 1,793 s each on 4 vCPUs (AMD EPYC).", "r²SCAN relaxation of the glass in our DFT code, 6 runs (97 atoms): 278 to 640 s each on 16 vCPUs (AMD EPYC, Intel Xeon).", "levels of the glass in our DFT code, once with HSE06 and twice with dielectric-dependent PBE0, 6 runs (97 atoms): 256 to 972 s each on 16 vCPUs (AMD EPYC, Intel Xeon).", "melt and quench of the insulator on the channel with PET-MAD, 10 runs (267 atoms): 594 to 1,360 s each on 16 vCPUs (AMD EPYC, Intel Xeon).", "r²SCAN relaxation of the stack in our DFT code, 10 runs (363 atoms): 257 to 464 s each on 16 vCPUs (AMD EPYC, Intel Xeon)."]}